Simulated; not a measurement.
{"formula": "GaAs", "space_group": "P6_3mc", "property": "point defect", "of": {"defect": "O on As's site"}, "method": {"name": "DD-RSH-CAM supercell at one k-point, with the atoms held where r²SCAN left them after a search in PBEsol, and corrected for its size", "program": "VASP 6.6.1, with our DFT code for the band gap and the permittivities, and pydefect 0.10.1 for the correction", "known_error": "Seventeen donors' levels were 0.19 eV from measured ones on average, but the six deeper than 0.1 eV were 0.4 off and the worst 1.7."}, "notes": ["Charges from +1 to −3 were calculated, in a supercell of 48 atoms whose images lie 10.4 Å apart. There, at one mean-value k-point, away from Γ, VASP relaxed 20 defect structures with PBEsol, and then, with r²SCAN, the best at each charge that the defect held. A relaxation stops, often at its first step in the second functional, once it is predicted to gain under 4 meV more in the first or 8 meV in the second, and that gain is counted. One that runs out of steps may have up to 50 meV left. The size correction (after Kumagai and Oba) uses a static permittivity of 12.7 to 13.4 by axis.", "VASP then ran DD-RSH-CAM on four of the defect's structures and on the perfect cell, with the atoms held. Those are the states that were stable in r²SCAN or might become so, and the hybrid hasn't tested any other charge. The valence-band top is the perfect cell's highest level, moved by r²SCAN's step from its k-point to the true top, and the gap of 1.5 eV is DD-RSH-CAM's by our DFT code. DD-RSH-CAM's share of exact exchange falls from 100% at short range to 9% at long range, which is the inverse of the crystal's electronic permittivity, and is half way between at 0.4 Å.", "Only the nearest neighbours are listed, so longer bonds may be left out."], "values": {"host_band_gap_eV": 1.52, "stable_charges": [1, -1], "transition_levels": [{"charges": "+1/-1", "above_valence_band_eV": 1.05, "below_conduction_band_eV": 0.48}]}, "structure": {"cell": {"a": 3.994, "c": 6.587}, "sites": [["Ga", "2b", "1/3", "2/3", 0], ["As", "2b", "1/3", "2/3", 0.3739]], "relaxed_in": "r²SCAN", "starting_structure": "a calculated one from the Open Quantum Materials Database"}, "ground_state": {"method": "r²SCAN", "program": "our DFT code", "energy_above_hull_meV_per_atom": 11, "magnetic_order": "none"}, "notes_on_the_results": {"notes": ["As the Fermi level rises through the gap, the defect's charge goes from +1 to −1. (+1/−1) lies 1.05 eV above the valence-band top and 0.48 eV below the conduction-band bottom. It takes more than one electron at once (negative U), and there the charge 0 lies 0.12 eV higher.", "Counting from the valence-band top, the study from r²SCAN's energies, in HSE06's gap of 1.3 eV, has (+1/−1) at 0.90 eV. That puts (+1/−1) 0.45 eV below HSE06's conduction-band bottom.", "At a charge of +1, it has 3 Ga at 2.02 Å, where As had 4 Ga at 2.45 Å (of which 1 Ga is now 3.35 Å away), and lies 0.4 Å off the site. At a charge of −1, it has 3 Ga at 2.00 Å, where As had 4 Ga at 2.45 Å (of which 1 Ga is now 2.78 Å away), and lies 0.7 Å off the site.", "The remaining notes are on the crystal's structure and ground state.", "The crystal lies 11 meV per atom above another structure of this formula, a measured one (COD 9008845) in space group F-43m.", "At its size, the gap in r²SCAN is typically 20 to 40% too narrow, by our tests, and can be under half the real one."]}, "run_times": {"this_property": ["Our DFT code, r²SCAN DFPT permittivity and Born charges with their ground state (4 atoms, 320 k-points, 1,152-point k-mesh for the density and further k-points of its own for the field's response): 5 s on one H100 GPU.", "Our DFT code, RPA@r²SCAN dielectric matrix at one q-point with its ground state (4 atoms, 2×2×2 k-mesh, 817 empty bands, 150 eV screening cutoff): 11 s on 4 vCPUs (AMD EPYC).", "Our DFT code, DD-RSH-CAM single point (4 atoms, 196 k-points): 19 s on 16 vCPUs (AMD EPYC).", "Our DFT code, DD-RSH-CAM's screened stand-in single point with band energies (4 atoms, 196 k-points, bands at 1 k-point): 30 s on 16 vCPUs (AMD EPYC).", "Our DFT code, r²SCAN single point (4 atoms, 144 k-points): 5 s on 4 vCPUs (AMD EPYC).", "Our DFT code, HSE06 single point with band energies (4 atoms, 196 k-points, bands at 1 k-point): 20 s on 16 vCPUs (AMD EPYC).", "Our DFT code, r²SCAN single point with band energies (4 atoms, 320 k-points, bands at 4 k-points): 7 s on 4 vCPUs (AMD EPYC).", "Our DFT code, r²SCAN DFPT Γ-point phonons, permittivity and Born charges with their ground state (4 atoms, 320 k-points, 1,152-point k-mesh for the density and further k-points of its own for the field's response): 88 s on 4 vCPUs (AMD EPYC).", "pydefect, finite-size charge corrections, 23 runs: 2 to 3 s each on 4 vCPUs, summing to 54 s.", "Its runs, timed or not, include those on the perfect crystal, and the semilocal search for the defect's structures."]}}